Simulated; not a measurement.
{"formula": "CaMg6Al", "space_group": "Amm2", "property": "orbital make-up of the electronic states", "method": {"name": "r²SCAN, with Löwdin's projections of the states", "program": "our DFT code", "known_error": "In our tests on 61 crystals, our DFT code and VASP agreed within 0.05 eV on a centre and 1 point on a share nine times in ten, but another choice of orbitals often changes a share by 10 to 60% of itself, and typically moves a centre by 0.1 eV, or by 0.3 for an early metal's d and 0.7 for a metal's p."}, "notes": ["Our DFT code projects the states on free atoms' orbitals, made orthogonal by Löwdin's method, and our own script averages over energy, so counts and shares are approximate.", "A shell's centre is the mean energy of the middle 80% of its filled states, over all its element's atoms, and its marks are the means around their 10% and 90% points. Its count includes its share of the bonds, so a formally empty shell has one too.", "Energies are from the Fermi level, and states are counted down to −17 eV. A shell may have gaps between its marks, so its centre is a mean and needn't be a level. Weight in a distant band can pull a mark far out, and the centre too.", "Densities of states are of both spins, and are converged to about 5%, except beside narrow peaks and in dips. Those at the Fermi level are averaged over about 0.1 eV, so beside a steep edge they take in its tail.", "The empty d shell of Ca is projected on for the shares, and not for the counts.", "The d shell of Ca is wide enough to take in part of the neighbours' states, so its weight at the Fermi level can be too high."], "caution": "Some of these results are doubtful; see the notes after them.", "structure": {"cell": {"a": 4.844, "b": 7.694, "c": 10.221}, "sites": [["Ca", "2a", 0, 0, 0], ["Mg", "2a", 0, 0, 0.5649], ["Mg", "2b", 0.5, 0, 0.7578], ["Mg", "4d", 0, 0.2007, 0.2774], ["Mg", "4e", 0.5, 0.2082, 0.4844], ["Al", "2b", 0.5, 0, 0.2053]], "relaxed_in": "r²SCAN", "starting_structure": "a calculated one from the Alexandria database"}, "values": {"filled_shells": {"Al 3p": {"electrons_per_atom": 3.5, "centre_eV": -2.08, "lower_mark_eV": -4.4, "upper_mark_eV": -0.4}}, "states_at_the_fermi_level_per_eV_per_atom": 0.45, "mean_states_per_eV_per_atom_in_ranges_from_the_fermi_level": {"−1.5 to 0 eV": 0.46, "−0.3 to 0 eV": 0.45, "0 to 0.3 eV": 0.46, "0 to 1.5 eV": 0.44}, "shares_at_the_fermi_level_percent": {"Ca 3d": 24, "Al 3p": 17, "the rest": 59}, "states_at_the_fermi_level_per_eV_per_atom_of_its_element": {"Ca 3d": 0.86, "Al 3p": 0.6}}, "ground_state": {"method": "r²SCAN", "program": "our DFT code", "energy_above_hull_meV_per_atom": 96, "magnetic_order": "none"}, "notes_on_the_results": {"notes": ["Within 1.5 eV of the Fermi level the density of states, per eV and atom and averaged over about 0.1 eV, is highest (0.59) at the upper end of that range. Within 1.5 eV of the Fermi level it is lowest (0.33) at +0.65 eV.", "The rest of the states lies in shells that aren't named, such as most elements' outer s, or in no orbital, as between the atoms. At the Fermi level it is so large that the named shells are a poor description. Most metals' empty p shells aren't projected on, so their neighbours' counts and shares take in part of that weight.", "The remaining notes are on the crystal's structure and ground state.", "The crystal's relaxation moved far from the starting structure."]}, "run_times": {"this_property": ["Our DFT code, r²SCAN single point with density of states, 2 runs (8 atoms, 288 k-points, 1,694-point k-mesh for the density of states): 13 to 49 s each on 16 vCPUs.", "Of these, the runs added for the analysis of the shells (methods run: r²SCAN) used 3.5 vCPU-minutes.", "Of these, the runs added for the analysis of the Fermi level (methods run: r²SCAN) used 13 vCPU-minutes.", "A calculation may also rest on runs that weren't added for it."]}}